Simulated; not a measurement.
{"formula": "Li3Mg5GeSb3", "space_group": "R3m", "property": "band gap", "method": {"name": "HSE06, without phonons or spin–orbit coupling, but for the values that name the coupling", "program": "dft", "known_error": "In our tests on 150 semiconductors to which it gave 1 to 4 eV, HSE06 missed the measured gap by 0.3 eV on average, and was up to about 1 eV too narrow in ionic ones."}, "notes": ["The change that spin–orbit coupling makes to the gap is from HSE06 made self-consistent with it.", "In our tests on 16 gaps under 4 eV, HSE06 with the coupling was 0.2 eV narrower than measured on average, and it can be 1 eV narrower in an ionic crystal.", "Coordinates of k are in the reciprocal axes of the conventional cell."], "structure": {"cell": {"a": 4.631, "c": 45.685}, "sites": [["Li", "3a", 0, 0, 0], ["Li", "3a", 0, 0, 0.2479], ["Li", "3a", 0, 0, 0.4966], ["Mg", "3a", 0, 0, 0.1192], ["Mg", "3a", 0, 0, 0.373], ["Mg", "3a", 0, 0, 0.6229], ["Mg", "3a", 0, 0, 0.7439], ["Mg", "3a", 0, 0, 0.8721], ["Ge", "3a", 0, 0, 0.0598], ["Sb", "3a", 0, 0, 0.3103], ["Sb", "3a", 0, 0, 0.5595], ["Sb", "3a", 0, 0, 0.8088]], "relaxed_in": "r²SCAN", "starting_structure": "a calculated one, made by putting other elements into a structure from the Materials Project or the Crystallography Open Database and relaxing it with the learned potential PET-OMat"}, "values": {"band_gap_eV": 1.17, "gap_type": "indirect", "valence_top_at": "Γ", "conduction_bottom_at": "zone-boundary point k = (0, 0.5, 1)", "least_direct_gap_eV": 1.67, "least_direct_gap_at": "Γ", "band_gap_with_spin_orbit_eV": 1.05, "least_direct_gap_with_spin_orbit_eV": 1.55}, "ground_state": {"method": "r²SCAN", "program": "dft", "energy_above_hull_meV_per_atom": 15, "band_gap_eV": 1.06, "band_gap_with_spin_orbit_eV": 0.94, "magnetic_order": "none"}, "run_times": {"this_property": ["HSE06 single point with band energies (12 atoms, 64 k-points, bands at 2 k-points): 71 s on 16 vCPUs (Intel Xeon).", "HSE06 single point (12 atoms, 16 k-points): 5 s on 16 vCPUs (AMD EPYC).", "HSE06+SOC single point (12 atoms, 16 k-points): 37 s on 16 vCPUs (AMD EPYC).", "Together these used 30 vCPU-minutes."]}}